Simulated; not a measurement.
{"material": "amorphous Si₀.₈Zr₀.₂O₁.₄₅N₀.₃₆ on 4H-SiC", "family": "amorphous insulators on GaN and silicon carbide", "design": {"channel": "4H-SiC", "host": "Si", "guest": "Zr", "share": 0.2, "nitrogen": 0.2}, "what": "one periodic stack of amorphous Si₀.₈Zr₀.₂O₁.₄₅N₀.₃₆ and 4H-SiC(0001), with two interfaces", "formula": "Zr8C120H24N16O66Si151", "method": "Quenched from the melt with the learned potential PET-MAD, and partly relaxed in r²SCAN with the channel's inner planes held. The barriers use this stack's line-up, HSE06 edges for the channel, and dielectric-dependent PBE0 edges for the vibrating glass. The channel is two mirrored halves, whose backs are capped with hydrogen and face each other across a gap.", "check_against_measurements": {"summary": "Barriers for holes were compared with 18 photoemission values from three groups, mostly of simple oxides on GaN. A change of insulator within one group's values was 0.63 eV off, against 1.03 eV for predicting no change, but among the metal oxides alone it was hardly better than predicting no change. Barriers for electrons failed the same check (1.6 eV off, no better than no change), and oxynitrides, the interface's own dipole and the other properties are unchecked.", "properties": {"barrier for holes": {"bar": "missed, with an error in a change of 0.63 eV, where 0.5 was allowed and predicting no change gives 1.03", "least_change_taken_as_resolved": "0.65 eV"}}, "failed": {"barrier for electrons": "an error in a change of 1.63 eV, against a bar of 0.50 and 1.60 for predicting no change"}}, "known_limit": "Against 12 measured cases on GaN and SiC, ten of this method's conduction edges were within about 0.8 eV, as often high as low. MgO's was about 3 eV too low, and that of an oxide of Al and Ti 1.5 eV too high. So a change in the barrier for electrons between insulators was no better than predicting none.", "caveats": ["By our own rule, a cell is partly crystallised if its cations' strongest Bragg peak is over half a perfect crystal's. Glassy ones have 0.15 to 0.4 of it, and some lie between.", "The hybrid's gaps of these glasses can miss those of real films by about 2 eV either way. Silica's is 9.9 eV against a measured 8.9 (Afanas'ev and Stesmans, 2000), and MgO's barriers on GaN are 2.3 eV for holes and 0.1 for electrons, against a measured 1.2 and 2.8 (Supardan and colleagues, 2019)."], "against_photoemission": "This very pair wasn't compared. In the check's SiO₂ on 4H-SiC, the insulator's conduction edge over the channel's valence edge is 0.13 eV above one group's measured value, and the barrier for holes is 0.88 eV above one group's measured value. Nitrogen moves the valence edge, and this design may miss by another amount.", "quench_ps": 13.8, "partly_crystallised": false, "strongest_bragg_peak_of_the_cations": 0.179, "barriers_ev": {"electrons": 1.12, "holes": 2.518}, "r2scan_gap_at_one_k_point_ev": 0.609, "largest_force_left_ev_angstrom": 0.117, "structure_from_learned_potential": {"lattice_angstrom": [[9.228, 5.328, 0.0], [-9.228, 5.328, 0.0], [0.0, 0.0, 46.568]], "sites_fractional": [["Si", 0.9957, 0.5014, 0.5874], ["Si", 0.1663, 0.8371, 0.587], ["Si", 0.0038, 0.002, 0.589], ["Si", 0.1643, 0.3369, 0.5886], ["Si", 0.3262, 0.6705, 0.5899], ["Si", 0.336, 0.1698, 0.588], ["Si", 0.4942, 0.4979, 0.5853], ["Si", 0.6531, 0.817, 0.5939], ["Si", 0.5028, 0.002, 0.5884], ["Si", 0.6606, 0.3367, 0.5898], ["Si", 0.8351, 0.6754, 0.5924], ["Si", 0.8335, 0.1697, 0.5894], ["C", 0.1628, 0.6684, 0.5749], ["C", 0.3361, 0.0022, 0.5743], ["C", 0.1678, 0.1713, 0.5752], ["C", 0.3276, 0.5046, 0.5748], ["C", 0.4976, 0.8316, 0.5766], ["C", 0.4982, 0.3328, 0.5734], ["C", 0.6649, 0.6654, 0.5755], ["C", 0.8281, 0.9956, 0.5791], ["C", 0.6679, 0.1711, 0.5759], ["C", 0.8296, 0.5037, 0.5768], ["C", 0.9999, 0.8362, 0.5745], ["C", 0.9977, 0.334, 0.5741], ["Si", 0.1662, 0.667, 0.5344], ["Si", 0.334, 0.0005, 0.5342], ["Si", 0.1669, 0.1676, 0.5346], ["Si", 0.3318, 0.5012, 0.5344], ["Si", 0.4999, 0.8323, 0.5354], ["Si", 0.5, 0.3327, 0.5338], ["Si", 0.6674, 0.6675, 0.5352], ["Si", 0.8316, 0.9981, 0.5361], ["Si", 0.6672, 0.1679, 0.5349], ["Si", 0.832, 0.501, 0.5354], ["Si", 0.9993, 0.8335, 0.5346], ["Si", 0.9994, 0.333, 0.5342], ["C", 0.1667, 0.5, 0.521], ["C", 0.3333, 0.8333, 0.521], ["C", 0.1667, 1.0, 0.521], ["C", 0.3333, 0.3333, 0.521], ["C", 0.5, 0.6667, 0.521], ["C", 0.5, 0.1667, 0.521], ["C", 0.6667, 0.5, 0.521], ["C", 0.8333, 0.8333, 0.521], ["C", 0.6667, 1.0, 0.521], ["C", 0.8333, 0.3333, 0.521], ["C", 0.0, 0.6667, 0.521], ["C", 0.0, 0.1667, 0.521], ["Si", 0.1667, 0.5, 0.4803], ["Si", 0.3333, 0.8333, 0.4803], ["Si", 0.1667, 1.0, 0.4803], ["Si", 0.3333, 0.3333, 0.4803], ["Si", 0.5, 0.6667, 0.4803], ["Si", 0.5, 0.1667, 0.4803], ["Si", 0.6667, 0.5, 0.4803], ["Si", 0.8333, 0.8333, 0.4803], ["Si", 0.6667, 1.0, 0.4803], ["Si", 0.8333, 0.3333, 0.4803], ["Si", 0.0, 0.6667, 0.4803], ["Si", 0.0, 0.1667, 0.4803], ["C", 0.1667, 0.6667, 0.4668], ["C", 0.3333, 0.0, 0.4668], ["C", 0.1667, 0.1667, 0.4668], ["C", 0.3333, 0.5, 0.4668], ["C", 0.5, 0.8333, 0.4668], ["C", 0.5, 0.3333, 0.4668], ["C", 0.6667, 0.6667, 0.4668], ["C", 0.8333, 0.0, 0.4668], ["C", 0.6667, 0.1667, 0.4668], ["C", 0.8333, 0.5, 0.4668], ["C", 0.0, 0.8333, 0.4668], ["C", 0.0, 0.3333, 0.4668], ["Si", 0.1667, 0.6667, 0.4263], ["Si", 0.3333, 0.0, 0.4263], ["Si", 0.1667, 0.1667, 0.4263], ["Si", 0.3333, 0.5, 0.4263], ["Si", 0.5, 0.8333, 0.4263], ["Si", 0.5, 0.3333, 0.4263], ["Si", 0.6667, 0.6667, 0.4263], ["Si", 0.8333, 0.0, 0.4263], ["Si", 0.6667, 0.1667, 0.4263], ["Si", 0.8333, 0.5, 0.4263], ["Si", 0.0, 0.8333, 0.4263], ["Si", 0.0, 0.3333, 0.4263], ["C", 1.0, 0.5, 0.4129], ["C", 0.1667, 0.8333, 0.4129], ["C", 0.0, 0.0, 0.4129], ["C", 0.1667, 0.3333, 0.4129], ["C", 0.3333, 0.6667, 0.4129], ["C", 0.3333, 0.1667, 0.4129], ["C", 0.5, 0.5, 0.4129], ["C", 0.6667, 0.8333, 0.4129], ["C", 0.5, 1.0, 0.4129], ["C", 0.6667, 0.3333, 0.4129], ["C", 0.8333, 0.6667, 0.4129], ["C", 0.8333, 0.1667, 0.4129], ["Si", 1.0, 0.5, 0.3722], ["Si", 0.1667, 0.8333, 0.3722], ["Si", 0.0, 0.0, 0.3722], ["Si", 0.1667, 0.3333, 0.3722], ["Si", 0.3333, 0.6667, 0.3722], ["Si", 0.3333, 0.1667, 0.3722], ["Si", 0.5, 0.5, 0.3722], ["Si", 0.6667, 0.8333, 0.3722], ["Si", 0.5, 1.0, 0.3722], ["Si", 0.6667, 0.3333, 0.3722], ["Si", 0.8333, 0.6667, 0.3722], ["Si", 0.8333, 0.1667, 0.3722], ["C", 0.1667, 0.6667, 0.3587], ["C", 0.3333, 0.0, 0.3587], ["C", 0.1667, 0.1667, 0.3587], ["C", 0.3333, 0.5, 0.3587], ["C", 0.5, 0.8333, 0.3587], ["C", 0.5, 0.3333, 0.3587], ["C", 0.6667, 0.6667, 0.3587], ["C", 0.8333, 0.0, 0.3587], ["C", 0.6667, 0.1667, 0.3587], ["C", 0.8333, 0.5, 0.3587], ["C", 0.0, 0.8333, 0.3587], ["C", 0.0, 0.3333, 0.3587], ["H", 0.1667, 0.6667, 0.3357], ["H", 0.3333, 0.0, 0.3357], ["H", 0.1667, 0.1667, 0.3357], ["H", 0.3333, 0.5, 0.3357], ["H", 0.5, 0.8333, 0.3357], ["H", 0.5, 0.3333, 0.3357], ["H", 0.6667, 0.6667, 0.3357], ["H", 0.8333, 0.0, 0.3357], ["H", 0.6667, 0.1667, 0.3357], ["H", 0.8333, 0.5, 0.3357], ["H", 0.0, 0.8333, 0.3357], ["H", 0.0, 0.3333, 0.3357], ["Si", 0.9958, 0.5071, 0.9992], ["Si", 0.1677, 0.8412, 0.0026], ["Si", 0.0018, 0.0059, 1.0], ["Si", 0.1697, 0.3437, 0.9985], ["Si", 0.3383, 0.6791, 0.9976], ["Si", 0.3363, 0.1679, 0.9988], ["Si", 0.5051, 0.5033, 0.0015], ["Si", 0.669, 0.8336, 0.0022], ["Si", 0.5036, 0.0023, 0.0007], ["Si", 0.6673, 0.3307, 0.0025], ["Si", 0.8363, 0.6695, 0.001], ["Si", 0.8338, 0.1691, 0.0007], ["C", 0.1678, 0.6704, 0.0123], ["C", 0.3378, 0.0047, 0.0143], ["C", 0.1702, 0.1736, 0.0121], ["C", 0.3378, 0.5088, 0.0117], ["C", 0.5025, 0.8362, 0.0138], ["C", 0.4994, 0.3341, 0.0136], ["C", 0.6695, 0.6679, 0.0151], ["C", 0.835, 0.0029, 0.0136], ["C", 0.6678, 0.1656, 0.015], ["C", 0.832, 0.5018, 0.0146], ["C", 0.9995, 0.838, 0.0144], ["C", 0.0014, 0.3399, 0.0124], ["Si", 0.167, 0.6667, 0.0536], ["Si", 0.3345, 0.0013, 0.0544], ["Si", 0.1675, 0.1681, 0.0534], ["Si", 0.334, 0.502, 0.0535], ["Si", 0.4999, 0.8334, 0.0543], ["Si", 0.4993, 0.3331, 0.0543], ["Si", 0.6672, 0.6665, 0.0549], ["Si", 0.8338, 0.0005, 0.0543], ["Si", 0.6667, 0.166, 0.0548], ["Si", 0.8334, 0.5004, 0.0546], ["Si", 0.9995, 0.8342, 0.0546], ["Si", 0.0004, 0.3348, 0.0536], ["C", 0.1667, 0.5, 0.0675], ["C", 0.3333, 0.8333, 0.0675], ["C", 0.1667, 1.0, 0.0675], ["C", 0.3333, 0.3333, 0.0675], ["C", 0.5, 0.6667, 0.0675], ["C", 0.5, 0.1667, 0.0675], ["C", 0.6667, 0.5, 0.0675], ["C", 0.8333, 0.8333, 0.0675], ["C", 0.6667, 1.0, 0.0675], ["C", 0.8333, 0.3333, 0.0675], ["C", 0.0, 0.6667, 0.0675], ["C", 0.0, 0.1667, 0.0675], ["Si", 0.1667, 0.5, 0.1081], ["Si", 0.3333, 0.8333, 0.1081], ["Si", 0.1667, 1.0, 0.1081], ["Si", 0.3333, 0.3333, 0.1081], ["Si", 0.5, 0.6667, 0.1081], ["Si", 0.5, 0.1667, 0.1081], ["Si", 0.6667, 0.5, 0.1081], ["Si", 0.8333, 0.8333, 0.1081], ["Si", 0.6667, 1.0, 0.1081], ["Si", 0.8333, 0.3333, 0.1081], ["Si", 0.0, 0.6667, 0.1081], ["Si", 0.0, 0.1667, 0.1081], ["C", 0.1667, 0.6667, 0.1217], ["C", 0.3333, 0.0, 0.1217], ["C", 0.1667, 0.1667, 0.1217], ["C", 0.3333, 0.5, 0.1217], ["C", 0.5, 0.8333, 0.1217], ["C", 0.5, 0.3333, 0.1217], ["C", 0.6667, 0.6667, 0.1217], ["C", 0.8333, 0.0, 0.1217], ["C", 0.6667, 0.1667, 0.1217], ["C", 0.8333, 0.5, 0.1217], ["C", 0.0, 0.8333, 0.1217], ["C", 0.0, 0.3333, 0.1217], ["Si", 0.1667, 0.6667, 0.1622], ["Si", 0.3333, 0.0, 0.1622], ["Si", 0.1667, 0.1667, 0.1622], ["Si", 0.3333, 0.5, 0.1622], ["Si", 0.5, 0.8333, 0.1622], ["Si", 0.5, 0.3333, 0.1622], ["Si", 0.6667, 0.6667, 0.1622], ["Si", 0.8333, 0.0, 0.1622], ["Si", 0.6667, 0.1667, 0.1622], ["Si", 0.8333, 0.5, 0.1622], ["Si", 0.0, 0.8333, 0.1622], ["Si", 0.0, 0.3333, 0.1622], ["C", 1.0, 0.5, 0.1756], ["C", 0.1667, 0.8333, 0.1756], ["C", 0.0, 0.0, 0.1756], ["C", 0.1667, 0.3333, 0.1756], ["C", 0.3333, 0.6667, 0.1756], ["C", 0.3333, 0.1667, 0.1756], ["C", 0.5, 0.5, 0.1756], ["C", 0.6667, 0.8333, 0.1756], ["C", 0.5, 1.0, 0.1756], ["C", 0.6667, 0.3333, 0.1756], ["C", 0.8333, 0.6667, 0.1756], ["C", 0.8333, 0.1667, 0.1756], ["Si", 1.0, 0.5, 0.2163], ["Si", 0.1667, 0.8333, 0.2163], ["Si", 0.0, 0.0, 0.2163], ["Si", 0.1667, 0.3333, 0.2163], ["Si", 0.3333, 0.6667, 0.2163], ["Si", 0.3333, 0.1667, 0.2163], ["Si", 0.5, 0.5, 0.2163], ["Si", 0.6667, 0.8333, 0.2163], ["Si", 0.5, 1.0, 0.2163], ["Si", 0.6667, 0.3333, 0.2163], ["Si", 0.8333, 0.6667, 0.2163], ["Si", 0.8333, 0.1667, 0.2163], ["C", 0.1667, 0.6667, 0.2298], ["C", 0.3333, 0.0, 0.2298], ["C", 0.1667, 0.1667, 0.2298], ["C", 0.3333, 0.5, 0.2298], ["C", 0.5, 0.8333, 0.2298], ["C", 0.5, 0.3333, 0.2298], ["C", 0.6667, 0.6667, 0.2298], ["C", 0.8333, 0.0, 0.2298], ["C", 0.6667, 0.1667, 0.2298], ["C", 0.8333, 0.5, 0.2298], ["C", 0.0, 0.8333, 0.2298], ["C", 0.0, 0.3333, 0.2298], ["H", 0.1667, 0.6667, 0.2528], ["H", 0.3333, 0.0, 0.2528], ["H", 0.1667, 0.1667, 0.2528], ["H", 0.3333, 0.5, 0.2528], ["H", 0.5, 0.8333, 0.2528], ["H", 0.5, 0.3333, 0.2528], ["H", 0.6667, 0.6667, 0.2528], ["H", 0.8333, 0.0, 0.2528], ["H", 0.6667, 0.1667, 0.2528], ["H", 0.8333, 0.5, 0.2528], ["H", 0.0, 0.8333, 0.2528], ["H", 0.0, 0.3333, 0.2528], ["N", 0.8511, 0.7048, 0.6279], ["O", 0.3316, 0.9429, 0.7693], ["O", 0.2831, 0.5035, 0.913], ["O", 0.6738, 0.0304, 0.6725], ["O", 0.8286, 0.1698, 0.966], ["O", 0.8781, 0.7968, 0.8522], ["Si", 0.0101, 0.5169, 0.6868], ["O", 0.8509, 0.9665, 0.9188], ["N", 0.0143, 0.6905, 0.9142], ["O", 0.1099, 0.2097, 0.9202], ["Si", 0.4252, 0.0547, 0.7958], ["N", 0.3565, 0.2748, 0.7637], ["Si", 0.8257, 0.9392, 0.7967], ["O", 0.6607, 0.8346, 0.7117], ["O", 0.048, 0.4869, 0.7204], ["Si", 0.5337, 0.0176, 0.6573], ["Si", 0.2946, 0.7049, 0.6595], ["O", 0.8568, 0.1994, 0.6249], ["Si", 0.1456, 0.3722, 0.9294], ["Si", 0.616, 0.1701, 0.8834], ["Si", 0.1477, 0.8347, 0.9014], ["O", 0.4622, 0.3606, 0.668], ["O", 0.5685, 0.6205, 0.8542], ["O", 0.4567, 0.4632, 0.6187], ["O", 0.163, 0.8858, 0.8684], ["O", 0.9979, 0.4883, 0.6226], ["O", 0.1433, 0.3437, 0.6243], ["N", 0.1414, 0.6869, 0.6771], ["O", 0.5496, 0.0005, 0.7384], ["Si", 0.3698, 0.8995, 0.7365], ["O", 0.4443, 0.3758, 0.9034], ["N", 0.8285, 0.6705, 0.9637], ["N", 0.3351, 0.155, 0.6252], ["O", 0.1271, 0.9817, 0.9214], ["O", 0.3289, 0.7304, 0.7333], ["O", 0.5614, 0.0206, 0.7944], ["Si", 0.6783, 0.6745, 0.953], ["Si", 0.6315, 0.6698, 0.7128], ["Si", 0.4256, 0.8602, 0.9409], ["O", 0.7474, 0.634, 0.7289], ["N", 0.3454, 0.1589, 0.9614], ["O", 0.0758, 0.6805, 0.8198], ["Si", 0.9995, 0.3474, 0.6357], ["O", 0.5021, 0.9909, 0.9652], ["Zr", 0.4546, 0.5901, 0.8138], ["O", 0.3513, 0.714, 0.9623], ["O", 0.5382, 0.0773, 0.8539], ["O", 0.3377, 0.594, 0.6744], ["Si", 0.1289, 0.5775, 0.804], ["Si", 0.8237, 0.6338, 0.6977], ["O", 0.4839, 0.5628, 0.7746], ["Si", 0.3808, 0.4418, 0.7499], ["O", 0.291, 0.6239, 0.8169], ["Si", 0.1461, 0.8453, 0.6907], ["O", 0.8934, 0.1007, 0.8118], ["N", 0.2486, 0.9352, 0.7208], ["Si", 0.9073, 0.5974, 0.94], ["N", 0.523, 0.2366, 0.8077], ["Si", 0.7104, 0.9632, 0.9031], ["O", 0.66, 0.3068, 0.9682], ["N", 0.8264, 0.2098, 0.7666], ["Si", 0.7226, 0.7815, 0.8509], ["Zr", 0.5259, 0.3256, 0.937], ["O", 0.7242, 0.9283, 0.7697], ["Si", 0.2541, 0.9926, 0.9453], ["Zr", 0.8017, 0.2784, 0.9342], ["Zr", 0.4799, 0.549, 0.6555], ["Zr", 0.9945, 0.2467, 0.7369], ["Si", 0.1798, 0.0015, 0.6355], ["N", 0.2158, 0.428, 0.7475], ["O", 0.5457, 0.1844, 0.9135], ["O", 0.3646, 0.3764, 0.8203], ["O", 0.1784, 0.373, 0.964], ["O", 0.6902, 0.8743, 0.8738], ["O", 0.5228, 0.0065, 0.6231], ["O", 0.9494, 0.894, 0.7967], ["N", 0.6249, 0.7708, 0.6305], ["O", 0.6661, 0.807, 0.9674], ["O", 0.63, 0.3299, 0.6247], ["Si", 0.4865, 0.2566, 0.6463], ["O", 0.9785, 0.78, 0.7009], ["O", 0.0028, 0.3792, 0.6701], ["O", 0.3082, 0.6776, 0.6252], ["O", 0.5151, 0.1513, 0.6676], ["O", 0.7807, 0.2647, 0.8233], ["O", 0.8514, 0.923, 0.6677], ["O", 0.8765, 0.11, 0.7081], ["O", 0.4737, 0.5328, 0.7212], ["O", 0.6882, 0.8122, 0.8179], ["O", 0.1777, 0.8583, 0.622], ["O", 0.1645, 0.8647, 0.9685], ["Zr", 0.0655, 0.8556, 0.8293], ["O", 0.0422, 0.0136, 0.6236], ["Si", 0.1923, 0.5718, 0.7416], ["Si", 0.015, 0.0453, 0.9307], ["N", 0.7377, 0.131, 0.899], ["O", 0.0538, 0.1073, 0.7504], ["O", 0.6462, 0.6597, 0.9194], ["O", 0.9697, 0.5209, 0.9646], ["O", 0.0043, 0.3815, 0.9227], ["Si", 0.8872, 0.2472, 0.8016], ["Si", 0.7715, 0.7757, 0.6469], ["Si", 0.6645, 0.0426, 0.765], ["O", 0.0043, 0.0188, 0.9651], ["O", 0.1313, 0.6124, 0.7704], ["O", 0.7641, 0.4523, 0.9261], ["O", 0.5345, 0.5145, 0.9655], ["N", 0.3117, 0.904, 0.9222], ["N", 0.2589, 0.0579, 0.8053], ["Si", 0.7647, 0.9715, 0.6891], ["O", 0.851, 0.5014, 0.6904], ["N", 0.6907, 0.6488, 0.6783], ["Zr", 0.4721, 0.5598, 0.8955], ["O", 0.1778, 0.9778, 0.6695], ["Si", 0.3717, 0.2538, 0.8007], ["Zr", 0.2011, 0.054, 0.755], ["Si", 0.6284, 0.2355, 0.8349], ["O", 0.6671, 0.3253, 0.8655], ["O", 0.5492, 0.8596, 0.9197], ["O", 0.0368, 0.4003, 0.8071], ["O", 0.4004, 0.8698, 0.6702]]}, "structure_after_r2scan": {"lattice_angstrom": [[9.228, 5.328, 0.0], [-9.228, 5.328, 0.0], [0.0, 0.0, 46.568]], "sites_fractional": [["Si", 0.996, 0.4984, 0.5871], ["Si", 0.1666, 0.8341, 0.5866], ["Si", 0.005, 0.9997, 0.5888], ["Si", 0.1645, 0.334, 0.5878], ["Si", 0.327, 0.6673, 0.5892], ["Si", 0.3365, 0.1669, 0.5876], ["Si", 0.494, 0.4947, 0.5849], ["Si", 0.6552, 0.8148, 0.5935], ["Si", 0.5035, 0.9988, 0.588], ["Si", 0.6611, 0.3334, 0.589], ["Si", 0.8359, 0.6714, 0.5915], ["Si", 0.8333, 0.1666, 0.5889], ["C", 0.1629, 0.6655, 0.5748], ["C", 0.3367, 0.9995, 0.5742], ["C", 0.1683, 0.169, 0.575], ["C", 0.3282, 0.5022, 0.5745], ["C", 0.4984, 0.829, 0.5764], ["C", 0.4986, 0.3305, 0.5732], ["C", 0.665, 0.6623, 0.5753], ["C", 0.8294, 0.9935, 0.579], ["C", 0.6677, 0.1681, 0.5755], ["C", 0.8301, 0.5004, 0.5764], ["C", 0.0003, 0.8338, 0.5742], ["C", 0.9978, 0.3315, 0.5738], ["Si", 0.1661, 0.6665, 0.5343], ["Si", 0.3343, 0.0001, 0.5342], ["Si", 0.1671, 0.1672, 0.5345], ["Si", 0.3318, 0.5008, 0.5342], ["Si", 0.5001, 0.8318, 0.5352], ["Si", 0.4999, 0.3322, 0.5337], ["Si", 0.6672, 0.6667, 0.535], ["Si", 0.8319, 0.9977, 0.536], ["Si", 0.6672, 0.1674, 0.5348], ["Si", 0.8321, 0.5003, 0.5352], ["Si", 0.9995, 0.8331, 0.5344], ["Si", 0.9994, 0.3327, 0.534], ["C", 0.1667, 0.5, 0.521], ["C", 0.3333, 0.8333, 0.521], ["C", 0.1667, 1.0, 0.521], ["C", 0.3333, 0.3333, 0.521], ["C", 0.5, 0.6667, 0.521], ["C", 0.5, 0.1667, 0.521], ["C", 0.6667, 0.5, 0.521], ["C", 0.8333, 0.8333, 0.521], ["C", 0.6667, 1.0, 0.521], ["C", 0.8333, 0.3333, 0.521], ["C", 0.0, 0.6667, 0.521], ["C", 0.0, 0.1667, 0.521], ["Si", 0.1667, 0.5, 0.4803], ["Si", 0.3333, 0.8333, 0.4803], ["Si", 0.1667, 1.0, 0.4803], ["Si", 0.3333, 0.3333, 0.4803], ["Si", 0.5, 0.6667, 0.4803], ["Si", 0.5, 0.1667, 0.4803], ["Si", 0.6667, 0.5, 0.4803], ["Si", 0.8333, 0.8333, 0.4803], ["Si", 0.6667, 1.0, 0.4803], ["Si", 0.8333, 0.3333, 0.4803], ["Si", 0.0, 0.6667, 0.4803], ["Si", 0.0, 0.1667, 0.4803], ["C", 0.1667, 0.6667, 0.4668], ["C", 0.3333, 0.0, 0.4668], ["C", 0.1667, 0.1667, 0.4668], ["C", 0.3333, 0.5, 0.4668], ["C", 0.5, 0.8333, 0.4668], ["C", 0.5, 0.3333, 0.4668], ["C", 0.6667, 0.6667, 0.4668], ["C", 0.8333, 0.0, 0.4668], ["C", 0.6667, 0.1667, 0.4668], ["C", 0.8333, 0.5, 0.4668], ["C", 0.0, 0.8333, 0.4668], ["C", 0.0, 0.3333, 0.4668], ["Si", 0.1667, 0.6667, 0.4263], ["Si", 0.3333, 0.0, 0.4263], ["Si", 0.1667, 0.1667, 0.4263], ["Si", 0.3333, 0.5, 0.4263], ["Si", 0.5, 0.8333, 0.4263], ["Si", 0.5, 0.3333, 0.4263], ["Si", 0.6667, 0.6667, 0.4263], ["Si", 0.8333, 0.0, 0.4263], ["Si", 0.6667, 0.1667, 0.4263], ["Si", 0.8333, 0.5, 0.4263], ["Si", 0.0, 0.8333, 0.4263], ["Si", 0.0, 0.3333, 0.4263], ["C", 1.0, 0.5, 0.4129], ["C", 0.1667, 0.8333, 0.4129], ["C", 0.0, 0.0, 0.4129], ["C", 0.1667, 0.3333, 0.4129], ["C", 0.3333, 0.6667, 0.4129], ["C", 0.3333, 0.1667, 0.4129], ["C", 0.5, 0.5, 0.4129], ["C", 0.6667, 0.8333, 0.4129], ["C", 0.5, 1.0, 0.4129], ["C", 0.6667, 0.3333, 0.4129], ["C", 0.8333, 0.6667, 0.4129], ["C", 0.8333, 0.1667, 0.4129], ["Si", 1.0, 0.5, 0.3722], ["Si", 0.1667, 0.8333, 0.3722], ["Si", 0.0, 0.0, 0.3722], ["Si", 0.1667, 0.3333, 0.3722], ["Si", 0.3333, 0.6667, 0.3722], ["Si", 0.3333, 0.1667, 0.3722], ["Si", 0.5, 0.5, 0.3722], ["Si", 0.6667, 0.8333, 0.3722], ["Si", 0.5, 1.0, 0.3722], ["Si", 0.6667, 0.3333, 0.3722], ["Si", 0.8333, 0.6667, 0.3722], ["Si", 0.8333, 0.1667, 0.3722], ["C", 0.1667, 0.6667, 0.3587], ["C", 0.3333, 0.0, 0.3587], ["C", 0.1667, 0.1667, 0.3587], ["C", 0.3333, 0.5, 0.3587], ["C", 0.5, 0.8333, 0.3587], ["C", 0.5, 0.3333, 0.3587], ["C", 0.6667, 0.6667, 0.3587], ["C", 0.8333, 0.0, 0.3587], ["C", 0.6667, 0.1667, 0.3587], ["C", 0.8333, 0.5, 0.3587], ["C", 0.0, 0.8333, 0.3587], ["C", 0.0, 0.3333, 0.3587], ["H", 0.1667, 0.6667, 0.3357], ["H", 0.3333, 0.0, 0.3357], ["H", 0.1667, 0.1667, 0.3357], ["H", 0.3333, 0.5, 0.3357], ["H", 0.5, 0.8333, 0.3357], ["H", 0.5, 0.3333, 0.3357], ["H", 0.6667, 0.6667, 0.3357], ["H", 0.8333, 0.0, 0.3357], ["H", 0.6667, 0.1667, 0.3357], ["H", 0.8333, 0.5, 0.3357], ["H", 0.0, 0.8333, 0.3357], ["H", 0.0, 0.3333, 0.3357], ["Si", 0.9947, 0.5035, 0.9989], ["Si", 0.167, 0.8387, 0.0023], ["Si", 0.0011, 0.0036, 0.9998], ["Si", 0.1676, 0.3402, 0.9982], ["Si", 0.3366, 0.6753, 0.9977], ["Si", 0.3349, 0.165, 0.9983], ["Si", 0.5038, 0.5014, 0.0012], ["Si", 0.6685, 0.8318, 0.0019], ["Si", 0.5031, 0.9991, 0.0002], ["Si", 0.6663, 0.3284, 0.002], ["Si", 0.8363, 0.6671, 0.0009], ["Si", 0.8333, 0.1667, 0.0005], ["C", 0.1665, 0.668, 0.0121], ["C", 0.3375, 0.0023, 0.0139], ["C", 0.1693, 0.1714, 0.0118], ["C", 0.3361, 0.5056, 0.0114], ["C", 0.5019, 0.8337, 0.0136], ["C", 0.4989, 0.3324, 0.0131], ["C", 0.6689, 0.6661, 0.0148], ["C", 0.8345, 0.0007, 0.0135], ["C", 0.667, 0.1636, 0.0146], ["C", 0.8315, 0.4994, 0.0144], ["C", 0.9995, 0.8363, 0.0142], ["C", 0.0007, 0.3375, 0.0123], ["Si", 0.1667, 0.6662, 0.0536], ["Si", 0.3346, 0.001, 0.0542], ["Si", 0.1673, 0.1676, 0.0533], ["Si", 0.3337, 0.5014, 0.0534], ["Si", 0.4999, 0.8331, 0.0542], ["Si", 0.4991, 0.3326, 0.0541], ["Si", 0.6672, 0.6662, 0.0548], ["Si", 0.8336, 0.0001, 0.0542], ["Si", 0.6665, 0.1654, 0.0546], ["Si", 0.8331, 0.4999, 0.0545], ["Si", 0.9993, 0.8339, 0.0544], ["Si", 0.0001, 0.3343, 0.0535], ["C", 0.1667, 0.5, 0.0675], ["C", 0.3333, 0.8333, 0.0675], ["C", 0.1667, 1.0, 0.0675], ["C", 0.3333, 0.3333, 0.0675], ["C", 0.5, 0.6667, 0.0675], ["C", 0.5, 0.1667, 0.0675], ["C", 0.6667, 0.5, 0.0675], ["C", 0.8333, 0.8333, 0.0675], ["C", 0.6667, 1.0, 0.0675], ["C", 0.8333, 0.3333, 0.0675], ["C", 0.0, 0.6667, 0.0675], ["C", 0.0, 0.1667, 0.0675], ["Si", 0.1667, 0.5, 0.1081], ["Si", 0.3333, 0.8333, 0.1081], ["Si", 0.1667, 1.0, 0.1081], ["Si", 0.3333, 0.3333, 0.1081], ["Si", 0.5, 0.6667, 0.1081], ["Si", 0.5, 0.1667, 0.1081], ["Si", 0.6667, 0.5, 0.1081], ["Si", 0.8333, 0.8333, 0.1081], ["Si", 0.6667, 1.0, 0.1081], ["Si", 0.8333, 0.3333, 0.1081], ["Si", 0.0, 0.6667, 0.1081], ["Si", 0.0, 0.1667, 0.1081], ["C", 0.1667, 0.6667, 0.1217], ["C", 0.3333, 0.0, 0.1217], ["C", 0.1667, 0.1667, 0.1217], ["C", 0.3333, 0.5, 0.1217], ["C", 0.5, 0.8333, 0.1217], ["C", 0.5, 0.3333, 0.1217], ["C", 0.6667, 0.6667, 0.1217], ["C", 0.8333, 0.0, 0.1217], ["C", 0.6667, 0.1667, 0.1217], ["C", 0.8333, 0.5, 0.1217], ["C", 0.0, 0.8333, 0.1217], ["C", 0.0, 0.3333, 0.1217], ["Si", 0.1667, 0.6667, 0.1622], ["Si", 0.3333, 0.0, 0.1622], ["Si", 0.1667, 0.1667, 0.1622], ["Si", 0.3333, 0.5, 0.1622], ["Si", 0.5, 0.8333, 0.1622], ["Si", 0.5, 0.3333, 0.1622], ["Si", 0.6667, 0.6667, 0.1622], ["Si", 0.8333, 0.0, 0.1622], ["Si", 0.6667, 0.1667, 0.1622], ["Si", 0.8333, 0.5, 0.1622], ["Si", 0.0, 0.8333, 0.1622], ["Si", 0.0, 0.3333, 0.1622], ["C", 1.0, 0.5, 0.1756], ["C", 0.1667, 0.8333, 0.1756], ["C", 0.0, 0.0, 0.1756], ["C", 0.1667, 0.3333, 0.1756], ["C", 0.3333, 0.6667, 0.1756], ["C", 0.3333, 0.1667, 0.1756], ["C", 0.5, 0.5, 0.1756], ["C", 0.6667, 0.8333, 0.1756], ["C", 0.5, 1.0, 0.1756], ["C", 0.6667, 0.3333, 0.1756], ["C", 0.8333, 0.6667, 0.1756], ["C", 0.8333, 0.1667, 0.1756], ["Si", 1.0, 0.5, 0.2163], ["Si", 0.1667, 0.8333, 0.2163], ["Si", 0.0, 0.0, 0.2163], ["Si", 0.1667, 0.3333, 0.2163], ["Si", 0.3333, 0.6667, 0.2163], ["Si", 0.3333, 0.1667, 0.2163], ["Si", 0.5, 0.5, 0.2163], ["Si", 0.6667, 0.8333, 0.2163], ["Si", 0.5, 1.0, 0.2163], ["Si", 0.6667, 0.3333, 0.2163], ["Si", 0.8333, 0.6667, 0.2163], ["Si", 0.8333, 0.1667, 0.2163], ["C", 0.1667, 0.6667, 0.2298], ["C", 0.3333, 0.0, 0.2298], ["C", 0.1667, 0.1667, 0.2298], ["C", 0.3333, 0.5, 0.2298], ["C", 0.5, 0.8333, 0.2298], ["C", 0.5, 0.3333, 0.2298], ["C", 0.6667, 0.6667, 0.2298], ["C", 0.8333, 0.0, 0.2298], ["C", 0.6667, 0.1667, 0.2298], ["C", 0.8333, 0.5, 0.2298], ["C", 0.0, 0.8333, 0.2298], ["C", 0.0, 0.3333, 0.2298], ["H", 0.1667, 0.6667, 0.2528], ["H", 0.3333, 0.0, 0.2528], ["H", 0.1667, 0.1667, 0.2528], ["H", 0.3333, 0.5, 0.2528], ["H", 0.5, 0.8333, 0.2528], ["H", 0.5, 0.3333, 0.2528], ["H", 0.6667, 0.6667, 0.2528], ["H", 0.8333, 0.0, 0.2528], ["H", 0.6667, 0.1667, 0.2528], ["H", 0.8333, 0.5, 0.2528], ["H", 0.0, 0.8333, 0.2528], ["H", 0.0, 0.3333, 0.2528], ["N", 0.852, 0.6972, 0.6271], ["O", 0.3321, 0.9184, 0.7693], ["O", 0.2743, 0.4969, 0.9127], ["O", 0.6757, 0.0205, 0.6721], ["O", 0.8287, 0.1648, 0.9657], ["O", 0.876, 0.7792, 0.8527], ["Si", 0.0149, 0.5069, 0.6872], ["O", 0.8517, 0.9613, 0.918], ["N", 0.0115, 0.6806, 0.9137], ["O", 0.1104, 0.2028, 0.9194], ["Si", 0.4243, 0.0273, 0.7961], ["N", 0.3579, 0.2546, 0.7639], ["Si", 0.8251, 0.9149, 0.7972], ["O", 0.6598, 0.8211, 0.7108], ["O", 0.0542, 0.473, 0.7203], ["Si", 0.5367, 0.0105, 0.6568], ["Si", 0.2984, 0.6962, 0.6589], ["O", 0.8559, 0.1954, 0.6243], ["Si", 0.1399, 0.3632, 0.9292], ["Si", 0.6036, 0.1544, 0.8838], ["Si", 0.1461, 0.8266, 0.9018], ["O", 0.4702, 0.3573, 0.6676], ["O", 0.5667, 0.6076, 0.856], ["O", 0.4526, 0.4565, 0.6182], ["O", 0.1639, 0.8719, 0.8684], ["O", 0.998, 0.4828, 0.6223], ["O", 0.1423, 0.3383, 0.6235], ["N", 0.1443, 0.6765, 0.6765], ["O", 0.5528, 0.9813, 0.7389], ["Si", 0.3736, 0.8806, 0.7366], ["O", 0.4463, 0.3828, 0.9036], ["N", 0.828, 0.665, 0.9634], ["N", 0.3375, 0.1503, 0.625], ["O", 0.1261, 0.974, 0.9208], ["O", 0.3315, 0.7118, 0.733], ["O", 0.5594, 0.9918, 0.7949], ["Si", 0.6797, 0.6722, 0.9531], ["Si", 0.6355, 0.6577, 0.7128], ["Si", 0.4226, 0.8509, 0.941], ["O", 0.7547, 0.6274, 0.7289], ["N", 0.3441, 0.1551, 0.9606], ["O", 0.0717, 0.6577, 0.8194], ["Si", 0.9994, 0.3418, 0.6352], ["O", 0.5031, 0.9849, 0.9645], ["Zr", 0.4499, 0.5622, 0.8152], ["O", 0.3489, 0.7061, 0.9622], ["O", 0.53, 0.0564, 0.8547], ["O", 0.3421, 0.586, 0.6738], ["Si", 0.1265, 0.5541, 0.8043], ["Si", 0.8303, 0.6269, 0.6977], ["O", 0.4845, 0.5429, 0.7761], ["Si", 0.3851, 0.424, 0.7506], ["O", 0.2865, 0.5966, 0.8175], ["Si", 0.1522, 0.8358, 0.6901], ["O", 0.8968, 0.0777, 0.8118], ["N", 0.2566, 0.9218, 0.7205], ["Si", 0.9051, 0.5902, 0.9398], ["N", 0.5241, 0.2106, 0.8068], ["Si", 0.7055, 0.951, 0.9035], ["O", 0.657, 0.3021, 0.9677], ["N", 0.8245, 0.1853, 0.7672], ["Si", 0.721, 0.7664, 0.8519], ["Zr", 0.5237, 0.3244, 0.9366], ["O", 0.7263, 0.9043, 0.7697], ["Si", 0.2549, 0.9884, 0.9451], ["Zr", 0.7965, 0.271, 0.9345], ["Zr", 0.4865, 0.5442, 0.6547], ["Zr", 0.9956, 0.2281, 0.7373], ["Si", 0.1827, 0.997, 0.6356], ["N", 0.2196, 0.4087, 0.7471], ["O", 0.5311, 0.1796, 0.9123], ["O", 0.3662, 0.3503, 0.8209], ["O", 0.173, 0.3654, 0.9635], ["O", 0.69, 0.8664, 0.8735], ["O", 0.5286, 0.0016, 0.6226], ["O", 0.9486, 0.8694, 0.7963], ["N", 0.6284, 0.7638, 0.6302], ["O", 0.6675, 0.8055, 0.9669], ["O", 0.6313, 0.3257, 0.624], ["Si", 0.4902, 0.2508, 0.6458], ["O", 0.9856, 0.7721, 0.7009], ["O", 0.0055, 0.3707, 0.6697], ["O", 0.3104, 0.6722, 0.6247], ["O", 0.5185, 0.1445, 0.667], ["O", 0.7777, 0.235, 0.8244], ["O", 0.8544, 0.9151, 0.6674], ["O", 0.8758, 0.0972, 0.7084], ["O", 0.4798, 0.5197, 0.7224], ["O", 0.6886, 0.7928, 0.8185], ["O", 0.1788, 0.8543, 0.6216], ["O", 0.1636, 0.8604, 0.968], ["Zr", 0.0644, 0.8343, 0.8295], ["O", 0.0458, 0.0094, 0.6234], ["Si", 0.1969, 0.5531, 0.7419], ["Si", 0.0147, 0.039, 0.9305], ["N", 0.722, 0.1149, 0.9005], ["O", 0.0578, 0.0874, 0.7487], ["O", 0.6531, 0.6592, 0.9193], ["O", 0.967, 0.5117, 0.964], ["O", 0.9957, 0.366, 0.9212], ["Si", 0.8848, 0.2217, 0.8021], ["Si", 0.7754, 0.7685, 0.6464], ["Si", 0.665, 0.0181, 0.7657], ["O", 0.0038, 0.0135, 0.9647], ["O", 0.1349, 0.5917, 0.7707], ["O", 0.7616, 0.4456, 0.9254], ["O", 0.5329, 0.5133, 0.9649], ["N", 0.3109, 0.8971, 0.9221], ["N", 0.2594, 0.0345, 0.8044], ["Si", 0.7646, 0.9594, 0.6888], ["O", 0.8568, 0.4933, 0.6911], ["N", 0.6968, 0.6401, 0.6783], ["Zr", 0.4706, 0.5669, 0.8973], ["O", 0.1818, 0.9695, 0.6695], ["Si", 0.3736, 0.2297, 0.8005], ["Zr", 0.2012, 0.0312, 0.755], ["Si", 0.6255, 0.2111, 0.8348], ["O", 0.6628, 0.3066, 0.8646], ["O", 0.54, 0.8392, 0.9188], ["O", 0.0327, 0.377, 0.8067], ["O", 0.4018, 0.8625, 0.6693]]}, "definitions": "The barrier for holes is the channel's valence edge less the insulator's, and that for electrons is the insulator's conduction edge less the channel's. By our own rule, the glass's valence edge passes over one filled level for every 20 anions, which in oxides usually puts it 0.2 to 0.7 eV under the highest, and with nitrogen can put it further. Its conduction edge passes over up to as many empty levels that are spread over fewer than ten atoms.", "run_times": ["r²SCAN and HSE06 on the channel's crystal (8 atoms): 8 s on 16 vCPUs (Intel Xeon).", "melt, quench and vibrations of the glass with PET-MAD, 6 runs (113 atoms): 1,919 to 2,531 s each on 4 vCPUs (AMD EPYC).", "r²SCAN relaxation of the glass in the DFT code, 6 runs (113 atoms): 293 to 877 s each on 16 vCPUs (Intel Xeon).", "levels of the glass in the DFT code, once with HSE06 and twice with dielectric-dependent PBE0, 6 runs (113 atoms): 265 to 465 s each on 16 vCPUs (Intel Xeon).", "melt and quench of the insulator on the channel with PET-MAD, 10 runs (289 atoms): 827 to 1,871 s each on 16 vCPUs (AMD EPYC, Intel Xeon).", "r²SCAN relaxation of the stack in the DFT code, 10 runs (385 atoms): 157 to 227 s each on 16 vCPUs (AMD EPYC, Intel Xeon)."]}